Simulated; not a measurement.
{"formula": "BaYCuTe2S", "space_group": "Cmcm", "property": "orbital make-up of the electronic states", "method": {"name": "r²SCAN+rVV10, with Löwdin's projections of the states", "program": "our DFT code", "known_error": "In our tests on 61 crystals, our DFT code and VASP agreed within 0.05 eV on a centre and 1 point on a share nine times in ten, but another choice of orbitals often changes a share by 10 to 60% of itself, and typically moves a centre by 0.1 eV, or by 0.3 for an early metal's d and 0.7 for a metal's p."}, "notes": ["Our DFT code projects the states on free atoms' orbitals, made orthogonal by Löwdin's method, and our own script averages over energy, so counts and shares are approximate.", "A shell's centre is the mean energy of the middle 80% of its filled states, over all its element's atoms, and its marks are the means around their 10% and 90% points. Its count includes its share of the bonds, so a formally empty shell has one too.", "Energies are from the valence-band top, and states are counted down to −12 eV, or −17 for Ba 5p, Y 4d, Te 5s, Te 5p and S 3p. A shell may have gaps between its marks, so its centre is a mean and needn't be a level. Weight in a distant band can pull a mark far out, and the centre too.", "The shares of the highest filled and the lowest empty state are means over any states that are degenerate with them. Those within 0.3 eV can differ, since a flatter band nearby can outweigh that state.", "The rest of the states lies in shells that aren't named, such as most elements' outer s, or in no orbital, as between the atoms. Most metals' empty p shells aren't projected on, so their neighbours' counts and shares take in part of that weight.", "The empty d shell of Ba is projected on for the shares, and not for the counts.", "The d shells of Ba and Y are wide enough to take in part of the neighbours' states, so their weight in the filled states can be too high.", "These states are calculated without spin–orbit coupling, which would split Ba 5p and Te 5p.", "The remaining notes are on the crystal's structure and ground state.", "r²SCAN+rVV10 puts Cu's and Ag's filled d levels too high, so such a compound's gap is typically 0.6 to 1.1 eV too narrow, and can close.", "With spin–orbit coupling a gap in r²SCAN+rVV10 is usually too narrow, so it needn't be nearer the real one than the gap without."], "structure": {"cell": {"a": 4.253, "b": 14.665, "c": 10.612}, "sites": [["Ba", "4c", 0, 0.2783, 0.25], ["Y", "4a", 0, 0, 0], ["Cu", "4c", 0, 0.5241, 0.25], ["Te", "8f", 0, 0.3586, 0.5625], ["S", "4c", 0, 0.9431, 0.25]], "relaxed_in": "r²SCAN+rVV10", "starting_structure": "a calculated one from the Open Quantum Materials Database"}, "values": {"filled_shells": {"Ba 5p": {"electrons_per_atom": 6.0, "centre_eV": -13.37, "lower_mark_eV": -13.9, "upper_mark_eV": -12.4}, "Y 4d": {"electrons_per_atom": 2.0, "centre_eV": null, "lower_mark_eV": null, "upper_mark_eV": -1.1}, "Cu 3d": {"electrons_per_atom": 9.8, "centre_eV": -2.05, "lower_mark_eV": -3.4, "upper_mark_eV": -0.9}, "Te 5s": {"electrons_per_atom": 1.8, "centre_eV": -10.75, "lower_mark_eV": -11.3, "upper_mark_eV": -9.2}, "Te 5p": {"electrons_per_atom": 4.9, "centre_eV": -2.33, "lower_mark_eV": -3.9, "upper_mark_eV": -0.8}, "S 3p": {"electrons_per_atom": 5.0, "centre_eV": -3.51, "lower_mark_eV": -4.8, "upper_mark_eV": -1.1}}, "shares_within_0.3_eV_of_the_valence_band_top_percent": {"Te 5p": 52, "Cu 3d": 26, "S 3p": 16, "Y 4d": 2, "Ba 5d": 1, "the rest": 2}, "shares_within_0.3_eV_of_the_conduction_band_bottom_percent": {"Y 4d": 47, "Ba 5d": 33, "Te 5p": 5, "Cu 3d": 4, "S 3p": 4, "the rest": 7}, "shares_of_the_highest_filled_state_percent": {"Te 5p": 54, "Cu 3d": 25, "S 3p": 19, "the rest": 1}, "shares_of_the_lowest_empty_state_percent": {"Y 4d": 47, "Ba 5d": 34, "Cu 3d": 6, "S 3p": 4, "Te 5p": 2, "the rest": 7}}, "ground_state": {"method": "r²SCAN+rVV10", "program": "our DFT code", "energy_above_hull_meV_per_atom": 13, "magnetic_order": "none"}, "notes_on_the_results": {"notes": ["Part of Y 4d lies far down, among the s bands, which pull its lower mark down to −10.1 eV, and can pull its centre too, which comes out at −3.32 eV, so neither is given as a value.", "The highest energy at which Ba 5p holds most of the states is −13.14 eV, and the next band begins 0.20 eV above that."]}, "run_times": {"this_property": ["Our DFT code, r²SCAN+rVV10 single point with density of states, 2 runs (12 atoms, 147 k-points, 1,176-point k-mesh for the density of states): 51 to 72 s each on 16 vCPUs (AMD EPYC).", "Of these, the runs added for the analysis of the shells (methods run: r²SCAN+rVV10) used 14 vCPU-minutes.", "Of these, the runs added for the analysis of the band edges (methods run: r²SCAN+rVV10) used 19 vCPU-minutes.", "A calculation may also rest on runs that weren't added for it."]}}